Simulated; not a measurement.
{"formula": "C12H8Br2O", "space_group": "Ccc2", "property": "Bader charges", "method": {"name": "r²SCAN+rVV10, with Bader's analysis of the density", "program": "our DFT code", "known_error": "In our tests on over 100 crystals, our DFT code's and VASP's mean charges of an element differed by 0.01 e in the median, and by about 0.3 e at most, in perchlorates, where our DFT code's match a calculation with all the electrons."}, "notes": ["Sites are numbered by element in the order of the structure's list, and are given only where an element's atoms differ by 0.05 e or more.", "A Bader charge is not an oxidation state: in a salt it's usually smaller, and in an alloy it also counts how the atoms share the space.", "Our own script averages the atoms' charges, and gives any maximum of the density on a bond between two like atoms of a non-metal or metalloid to those atoms.", "The remaining notes are on the crystal's structure and ground state.", "In a crystal of molecules, the gap in r²SCAN+rVV10 was typically 35 to 45% narrower than by G₀W₀ in our tests."], "values": {"mean_charges_e": {"C": 0.05, "H": 0.09, "O": -1.19, "Br": -0.08}, "charges_of_unlike_sites_e": {"C1": 0.01, "C2": -0.02, "C3": -0.01, "C4": 0.01, "C5": -0.11, "C6": 0.45}, "mean_basin_volumes_Å3": {"C": 10.5, "H": 6.2, "O": 14.9, "Br": 39.6}}, "structure": {"cell": {"a": 7.286, "b": 26.495, "c": 5.613}, "sites": [["C", "8d", 0.1581, 0.15, 0], ["C", "8d", 0.1639, 0.198, 0.1001], ["C", "8d", 0.17, 0.3359, 0.437], ["C", "8d", 0.1779, 0.384, 0.3384], ["C", "8d", 0.2367, 0.1096, 0.1193], ["C", "8d", 0.2504, 0.2047, 0.3187], ["H", "8d", 0.0904, 0.1442, 0.8308], ["H", "8d", 0.1042, 0.3298, 0.6077], ["H", "8d", 0.099, 0.2293, 0.0094], ["H", "8d", 0.1176, 0.4157, 0.4313], ["O", "4c", 0.25, 0.25, 0.4397], ["Br", "8d", 0.2263, 0.045, 0.9738]], "relaxed_in": "r²SCAN+rVV10", "starting_structure": "a measured one from the Crystallography Open Database"}, "ground_state": {"method": "r²SCAN+rVV10", "program": "our DFT code", "energy_above_hull_meV_per_atom": 232, "magnetic_order": "none"}, "notes_on_the_results": {"notes": ["The remaining notes are on the crystal's structure and ground state.", "Its volume ends 8% smaller than in the measured structure from which it began. The calculation leaves out thermal and zero-point expansion."]}, "run_times": {"this_property": ["Our DFT code, r²SCAN+rVV10 single point with Bader charges (46 atoms, 80 k-points): 32 s on 16 vCPUs (AMD EPYC)."]}}